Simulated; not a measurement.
{"formula": "BiNb3Te3", "space_group": "P6_3/m", "property": "relaxed structure and formation energy", "method": {"name": "r²SCAN+rVV10", "program": "dft"}, "notes": ["A learned potential took the relaxation's first steps, and DFT finished it. No distortion of lower symmetry was looked for, except any that an order of spins or orbitals brings, so the crystal may be unstable against one.", "The values with spin–orbit coupling rest on a further run, with no atom moved. All the others leave it out.", "The hull is built from a list of measured and predicted phases of these elements, in the same method. Most of those were relaxed by a learned potential and then loosely by DFT, which in a few left the potential's cell as it was.", "In our tests the cohesive energies of 22 transition metals missed by 0.4 eV per atom on average, and a compound carries its elements' errors in proportion.", "Without spin–orbit coupling, which lowers free atoms of Tl, Pb, Bi and Po, the cohesive energy is too high.", "The states at the Fermi level are averaged over about 0.1 eV.", "The formation energy is relative to rhombohedral Bi, bcc Nb and trigonal Te.", "Our list of phases has no other structure of this formula, so none was compared."], "structure": {"cell": {"a": 10.669, "c": 3.743}, "sites": [["Bi", "2c", "1/3", "2/3", 0.25], ["Nb", "6h", 0.4876, 0.1035, 0.25], ["Te", "6h", 0.3369, 0.2733, 0.25]], "relaxed_in": "r²SCAN+rVV10", "before_relaxation": {"source": "a guess, made by putting other elements into another crystal's structure, and relaxing or resizing it with learned potentials", "space_group": "P6_3/m", "cell": {"a": 10.794, "c": 3.727}, "sites": [["Bi", "2c", "1/3", "2/3", 0.25], ["Nb", "6h", 0.4909, 0.1073, 0.25], ["Te", "6h", 0.3372, 0.2793, 0.25]]}}, "values": {"formation_energy_eV_per_atom": -0.385, "energy_above_hull_meV_per_atom": 54, "cohesive_energy_eV_per_atom": 4.72, "band_gap_eV": 0.0, "states_at_fermi_level_per_eV_per_atom": 0.36, "unenhanced_sommerfeld_coefficient_mJ_per_K2_per_mol_of_atoms": 0.86, "density_g_per_cm3": 7.84, "volume_Å3_per_atom": 26.35, "magnetic_order": "none", "formation_energy_with_spin_orbit_eV_per_atom": -0.383, "band_gap_with_spin_orbit_eV": 0.0, "states_at_fermi_level_with_spin_orbit_per_eV_per_atom": 0.33, "dimensions_of_bonding": 3, "is_polar": false, "nearest_neighbours_Å": {"Nb–Te": 2.79, "Bi–Nb": 2.91}, "neighbours": {"Bi": "6 Nb at 2.91 Å [trigonal prism]", "Nb": "4 Te (1 at 2.79, 2 at 2.80 and 1 at 2.96 Å), 2 Bi at 2.91 Å and 2 Nb at 3.01 Å", "Te": "4 Nb (1 at 2.79, 2 at 2.80 and 1 at 2.96 Å)"}, "shortest_distances_of_other_pairs_Å": {"Bi–Bi": 3.74}, "lowest_mixture_of_other_formulas": [{"formula": "Nb9Te8", "space_group": "P1", "share_of_atoms": 0.607, "formation_energy_eV_per_atom": -0.492, "structure_is_by_analogy": true}, {"formula": "Nb3Te4", "space_group": "P6_3/m", "share_of_atoms": 0.25, "formation_energy_eV_per_atom": -0.561, "structure_is_from": "the Materials Project"}, {"formula": "Bi", "share_of_atoms": 0.143}], "energy_above_that_mixture_meV_per_atom": 54}, "notes_on_the_results": {"notes": ["Through its 4 Te, Nb shares edges with 2 Nb, and corners with 8 Nb (Nb–Te–Nb 84 to 125°). That count leaves out Bi.", "The relaxed crystal is itself among the listed phases, one built by analogy with a form of Nb₃AsTe₃.", "No lower state came from starting with parallel spins."], "on_the_method": {"known_error": "On compounds with a large volume per atom in our tests, it missed measured formation enthalpies by 0.06 eV per atom and volumes by 1.7% on average. Its competing phases and elements may have used any of our builds. Put on one zero, their energies agreed within 0.13 meV per atom in nine of ten, but about one magnetic run in fifty ended in another state."}}, "run_times": {"relaxation_and_ground_state": ["The learned potential PET-MAD, first guess at the structure, which DFT may not use (14 atoms): 10 s on 4 vCPUs (AMD EPYC).", "r²SCAN+rVV10 single point, 2 runs (14 atoms): 24 s (160 k-points, light settings) and 40 s (54 k-points, spin-polarised) on 4 vCPUs (Intel Xeon).", "r²SCAN+rVV10 single point, 3 runs (14 atoms): from 11 s (325 k-points) to 15 s (160 k-points, spin-polarised, light settings) on 16 vCPUs (Intel Xeon), summing to 38 s.", "r²SCAN+rVV10 relaxation (14 atoms, 160 k-points, 6 steps): 15 s on 16 vCPUs (Intel Xeon).", "r²SCAN+rVV10 single point with band energies (14 atoms, 176 k-points, bands at 80 k-points): 18 s on 16 vCPUs (Intel Xeon).", "r²SCAN+rVV10 single point with density of states (14 atoms, 72 k-points, 576-point k-mesh for the density of states): 23 s on 16 vCPUs (Intel Xeon).", "r²SCAN+rVV10+SOC single point with density of states (14 atoms, 72 k-points, 576-point k-mesh for the density of states): 1.7 min on 16 vCPUs (Intel Xeon).", "Together these used 57 vCPU-minutes."]}}